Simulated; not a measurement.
{"formula": "U2Os2Zn", "space_group": "Immm", "property": "relaxed structure and formation energy", "method": {"name": "r²SCAN", "program": "dft", "known_error": "On compounds of Pa to Cm in our tests, with or without rVV10, it missed over 50 measured formation enthalpies by 0.07 to 0.08 eV per atom and 147 volumes by 2.2% on average. Its competing phases and elements may have used any of our builds. Put on one zero, their energies agreed within 0.13 meV per atom in nine of ten, but about one magnetic run in fifty ended in another state."}, "notes": ["A learned potential took the relaxation's first steps, and DFT finished it. No distortion of lower symmetry was looked for, except any that an order of spins or orbitals brings, so the crystal may be unstable against one.", "The values with spin–orbit coupling rest on a further run, with no atom moved and the spins started along c. All the others leave it out. With Pa to Cm we haven't tested the coupling's effect on the formation energy against measurement, and it can differ much between functionals and between programs.", "The hull is built from a list of measured and predicted phases of these elements, in the same method. Most of those were relaxed by a learned potential and then loosely by DFT, which in a few left the potential's cell as it was.", "In our tests the cohesive energies of 22 transition metals missed by 0.4 eV per atom on average, and a compound carries its elements' errors in proportion.", "In our tests the cohesive energies of Th to Cm missed by up to 1 eV per atom.", "The states at the Fermi level are averaged over about 0.1 eV.", "Our list of phases has no other structure of this formula, so none was compared.", "A partly filled 5f shell has several states in r²SCAN, and a calculation can end in one that is up to 0.1 eV per atom above the lowest, with another gap and another ranking of the magnetic orders. In our tests, r²SCAN's volumes for metals with moments on uranium ran from 4% too small to 7% too large.", "The moments on uranium are the spins alone, without the orbital moment, which opposes the spin and is usually as large or larger. The real moments on uranium, and their order, may be quite different, and in many such metals they vanish.", "Uranium has no stable isotope, so this crystal is radioactive.", "DFT can miss strong correlation in the 5f bands of uranium, so the real states at the Fermi level may be quite different.", "r²SCAN can give a metal moments that are too large, or that the real one lacks, and can choose the wrong order."], "values": {"formation_energy_eV_per_atom": -0.204, "energy_above_hull_meV_per_atom": 0, "cohesive_energy_eV_per_atom": 5.93, "band_gap_eV": 0.0, "states_at_fermi_level_per_eV_per_atom": 1.34, "unenhanced_sommerfeld_coefficient_mJ_per_K2_per_mol_of_atoms": 3.16, "density_g_per_cm3": 16.25, "volume_Å3_per_atom": 18.84, "magnetic_order": "ferromagnetic", "kind_of_order_is_decided_in_this_method": true, "net_moment_μB_per_formula_unit": 2.64, "formation_energy_with_spin_orbit_eV_per_atom": -0.247, "band_gap_with_spin_orbit_eV": 0.0, "states_at_fermi_level_with_spin_orbit_per_eV_per_atom": 1.44, "dimensions_of_bonding": 3, "is_polar": false, "nearest_neighbours_Å": {"Os–Zn": 2.64, "U–U": 2.7}, "neighbours": {"U": "5 U (1 at 2.70 and 4 at 3.76 Å), 6 Os (2 at 2.74 and 4 at 2.97 Å) and 4 Zn (2 at 3.18 and 2 at 3.23 Å)", "Os": "2 Zn at 2.64 Å, 6 U (2 at 2.74 and 4 at 2.97 Å) and 2 Os at 2.86 and 2.90 Å", "Zn": "4 Os at 2.64 Å and 8 U (4 at 3.18 and 4 at 3.23 Å) [distorted icosahedron]"}, "lowest_mixture_of_other_formulas": [{"formula": "UOsZn", "space_group": "Imma", "share_of_atoms": 0.6, "formation_energy_eV_per_atom": -0.191, "structure_is_by_analogy": true}, {"formula": "U2Os", "space_group": "C2/m", "share_of_atoms": 0.24, "formation_energy_eV_per_atom": -0.222, "structure_is_by_analogy": true}, {"formula": "UOs3", "space_group": "Pm-3m", "share_of_atoms": 0.16, "formation_energy_eV_per_atom": -0.172, "structure_is_by_analogy": true}], "energy_above_that_mixture_meV_per_atom": -8}, "structure": {"cell": {"a": 4.432, "b": 5.754, "c": 7.389}, "sites": [["U", "4i", 0, 0, 0.3172], ["Os", "4g", 0, 0.2483, 0], ["Zn", "2b", 0, 0.5, 0.5]], "relaxed_in": "r²SCAN", "before_relaxation": {"source": "a calculated one from the Alexandria database", "space_group": "Immm", "cell": {"a": 4.431, "b": 5.776, "c": 7.324}, "sites": [["U", "4i", 0, 0, 0.3182], ["Os", "4g", 0, 0.2496, 0], ["Zn", "2b", 0, 0.5, 0.5]]}}, "notes_on_the_results": {"notes": ["The formation energy is relative to α-U, hcp Os and hcp Zn.", "The relaxed crystal is itself among the listed phases, one from Alexandria."]}, "run_times": {"relaxation_and_ground_state": ["The learned potential PET-OMat, first guess at the structure, which DFT may not use (5 atoms): 6 s on 4 vCPUs (AMD EPYC).", "r²SCAN single point, 5 runs (5 atoms): from 6 s (576 k-points, light settings) to 22 s (1,008 k-points, spin-polarised) on 4 vCPUs, summing to 68 s.", "r²SCAN single point, 11 runs (spin-polarised): from 6 s (10 atoms, 288 k-points, light settings) to 21 s (10 atoms, 576 k-points) on 16 vCPUs (AMD EPYC), summing to 2.1 min.", "r²SCAN relaxation, 6 runs (spin-polarised): from 68 s (10 atoms, 200 k-points, 6 steps) to 2.9 min (10 atoms, 245 k-points, 10 steps) on 16 vCPUs, summing to 11 min.", "r²SCAN relaxation (5 atoms, 500 k-points, 7 steps): 58 s on 4 vCPUs (AMD EPYC).", "r²SCAN single point, 2 runs (5 atoms, 576 k-points, spin-polarised, light settings): 30 to 45 s each on 4 vCPUs (AMD EPYC).", "r²SCAN single point (10 atoms, 288 k-points, spin-polarised, light settings): 48 s on 16 vCPUs (AMD EPYC).", "r²SCAN single point with band energies (5 atoms, 1,152 k-points, bands at 398 k-points, spin-polarised): 16 s on 16 vCPUs (AMD EPYC).", "r²SCAN single point with density of states (5 atoms, 256 k-points, 2,048-point k-mesh for the density of states, spin-polarised): 7 s on 16 vCPUs (AMD EPYC).", "r²SCAN+SOC single point with density of states (5 atoms, 256 k-points, 2,048-point k-mesh for the density of states): 16 s on 16 vCPUs (AMD EPYC).", "Together these used 4.2 vCPU-hours."]}}